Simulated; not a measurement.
{"formula": "Sr3P6O6N8", "space_group": "P-3", "property": "Seebeck coefficient against doping and temperature", "of": {"carriers": "electrons"}, "method": {"name": "Boltzmann equation at a constant relaxation time, on r²SCAN's bands with spin–orbit coupling", "program": "The DFT code and BoltzTraP2 26.3.1"}, "notes": ["BoltzTraP2 interpolated the bands from 97 k-points that symmetry leaves distinct, and misses further points near the edges by about 1 meV.", "Each mass is that of one parabolic band with as many electrons and the same conductivity or Seebeck coefficient.", "The values without an axis are for grains of all orientations side by side.", "While one sign of carrier conducts, the coefficient depends on how the relaxation time changes with energy, and not on its length. The second set of values has scattering in proportion to the density of states, which in doped crystals missed measurements by more, nearly always falling short, and sometimes had the wrong sign.", "Doping only moves the Fermi level in the static crystal's bands, which is crude at 10²¹ per cm³. Phonon drag and polarons are left out, and whether the crystal can be so doped or so heated isn't calculated.", "The remaining notes are on the crystal's structure and ground state.", "The gap in r²SCAN is typically 20 to 30% too narrow, by our tests."], "caution": "Some of these results are doubtful; see the notes after them.", "values": {"net_doping_per_cm3": [1e+18, 1e+19, 1e+20, 1e+21], "seebeck_coefficient_microvolt_per_K": {"300 K": [-449, -256, -98, -57], "600 K": [-564, -368, -193, -92], "900 K": [-647, -450, -262, -114]}, "seebeck_coefficient_with_scattering_by_density_of_states_microvolt_per_K": {"300 K": [-390, -200, -47, 29], "600 K": [-482, -286, -103, 16], "900 K": [-548, -351, -160, -13]}, "seebeck_coefficient_by_axis_microvolt_per_K": {"a": {"300 K": [-446, -252, -94, -55], "600 K": [-558, -362, -187, -88], "900 K": [-640, -443, -256, -110]}, "c": {"300 K": [-454, -261, -104, -59], "600 K": [-573, -377, -202, -96], "900 K": [-656, -459, -271, -120]}}, "conductivity_over_relaxation_time_1e18_per_ohm_m_s": {"300 K": [0.037, 0.36, 3.2, 17], "600 K": [0.029, 0.29, 2.6, 15], "900 K": [0.021, 0.21, 2.0, 13]}, "conductivity_over_relaxation_time_by_axis_1e18_per_ohm_m_s": {"a": {"300 K": [0.034, 0.33, 2.8, 14], "600 K": [0.026, 0.26, 2.2, 13], "900 K": [0.018, 0.18, 1.7, 11]}, "c": {"300 K": [0.043, 0.42, 3.9, 24], "600 K": [0.036, 0.36, 3.3, 21], "900 K": [0.027, 0.27, 2.6, 18]}}, "fermi_level_above_the_conduction_band_bottom_eV": {"300 K": [-0.07, 0.0, 0.1, 0.27], "600 K": [-0.21, -0.08, 0.05, 0.25], "900 K": [-0.38, -0.2, -0.02, 0.21]}, "conductivity_mass_in_electron_masses": {"300 K": [0.77, 0.78, 0.88, 1.6], "600 K": [0.96, 0.98, 1.1, 1.8], "900 K": [1.3, 1.3, 1.4, 2.1]}, "seebeck_mass_in_electron_masses": {"300 K": [0.71, 0.71, 0.76, 1.9], "600 K": [0.86, 0.87, 0.98, 1.6], "900 K": [1.1, 1.1, 1.2, 1.4]}, "highest_power_factor_over_relaxation_time_1e10_W_per_m_K2_s": {"300 K": 5.7, "600 K": 13, "900 K": 19}, "doping_at_that_power_factor_per_cm3": {"300 K": 1e+21, "600 K": 7e+20, "900 K": 5e+20}, "seebeck_coefficient_at_that_power_factor_microvolt_per_K": {"300 K": -57, "600 K": -105, "900 K": -153}, "with_a_coefficient_of_at_least_100_microvolt_per_K": {"highest_power_factor_over_relaxation_time_1e10_W_per_m_K2_s": {"300 K": 3.2}, "doping_at_that_power_factor_per_cm3": {"300 K": 5e+19}, "seebeck_coefficient_at_that_power_factor_microvolt_per_K": {"300 K": -137}}, "gap_of_these_bands_eV": 5.13}, "structure": {"cell": {"a": 7.312, "c": 6.031}, "sites": [["Sr", "1a", 0, 0, 0], ["Sr", "2d", "1/3", "2/3", 0.1158], ["P", "6g", 0.176, 0.3982, 0.6104], ["O", "6g", 0.0739, 0.3641, 0.8387], ["N", "2d", "1/3", "2/3", 0.58], ["N", "6g", 0.0275, 0.3302, 0.3942]], "relaxed_in": "r²SCAN", "starting_structure": "a measured one from the Crystallography Open Database"}, "ground_state": {"method": "r²SCAN", "program": "dft", "energy_above_hull_meV_per_atom": 0, "magnetic_order": "none"}, "notes_on_the_results": {"notes": ["The bands have a gap of 5.13 eV, against a gap of 5.13 eV without spin–orbit coupling.", "Within 0.3 eV of their bottom, the conduction bands have minima at Γ (one valley) and at a point near k = (0.67, −0.33, 0.37) (2 valleys, 0.20 eV higher). Here k is in the reciprocal axes of the conventional cell. Valleys with a barrier of under 15 meV between them count as one.", "The highest power factor is sought among the dopings of 10¹⁷ to 10²¹ per cm³ that give the coefficient the carriers' own sign, and leave the Fermi level within 0.5 eV of the gap. At 300 K it is still rising at one of those limits. At 300 K its coefficient is under 100 μV/K in size, so the carriers' own conduction of heat would leave a poor thermoelectric."], "on_the_method": {"known_error": "In our only tests with gaps over 1 eV in r²SCAN, on three oxides and TiCoSb, whose gaps reach 2.2 eV, it fell short of all 14 measured coefficients, typically by a third."}}, "run_times": {"this_property": ["r²SCAN+SOC single point with band energies, 2 runs (23 atoms, 4×4×4 k-mesh): 23 s (bands at 28 k-points) and 62 s (bands at 101 k-points) on 16 vCPUs (AMD EPYC).", "BoltzTraP2, band interpolation and Boltzmann transport (23 atoms, 12 bands, 97 irreducible k-points): 5 s on 4 vCPUs (AMD EPYC).", "BoltzTraP2, band interpolation and search for valleys (23 atoms, 12 bands, 97 irreducible k-points): 2 s on 4 vCPUs (AMD EPYC).", "Together these used 23 vCPU-minutes."]}}